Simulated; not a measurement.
{"formula": "AgMoO3F", "space_group": "P2_1/m", "property": "Seebeck coefficient against doping and temperature", "of": {"carriers": "holes"}, "method": {"name": "Boltzmann equation at a constant relaxation time, on r²SCAN's bands with spin–orbit coupling", "program": "The DFT code and BoltzTraP2 26.3.1", "known_error": "In our only tests with gaps over 1 eV in r²SCAN, on three oxides and TiCoSb, whose gaps reach 2.2 eV, it fell short of all 14 measured coefficients, typically by a third."}, "notes": ["BoltzTraP2 interpolated the bands from 314 k-points that symmetry leaves distinct, and misses further points near the edges by about 1 meV.", "Each mass is that of one parabolic band with as many holes and the same conductivity or Seebeck coefficient.", "The values without an axis are for grains of all orientations side by side. In so low a symmetry the axes are the conductivity's principal ones, which are found anew at each doping and temperature.", "While one sign of carrier conducts, the coefficient depends on how the relaxation time changes with energy, and not on its length. The second set of values has scattering in proportion to the density of states, which in doped crystals missed measurements by more, nearly always falling short, and sometimes had the wrong sign.", "Doping only moves the Fermi level in the static crystal's bands, which is crude at 10²¹ per cm³. Phonon drag and polarons are left out, and whether the crystal can be so doped or so heated isn't calculated.", "The remaining notes are on the crystal's structure and ground state.", "r²SCAN puts Cu's and Ag's filled d levels too high, so such a compound's gap is typically 0.8 to 1.5 eV too narrow, and can close."], "caution": "Some of these results are doubtful; see the notes after them.", "values": {"net_doping_per_cm3": [1e+18, 1e+19, 1e+20, 1e+21], "seebeck_coefficient_microvolt_per_K": {"300 K": [760, 562, 365, 177], "600 K": [834, 636, 437, 241], "900 K": [863, 665, 466, 268]}, "seebeck_coefficient_with_scattering_by_density_of_states_microvolt_per_K": {"300 K": [692, 494, 299, 123], "600 K": [789, 591, 393, 202], "900 K": [835, 637, 439, 243]}, "seebeck_coefficient_by_axis_microvolt_per_K": {"best conducting": {"300 K": [752, 554, 356, 168], "600 K": [828, 630, 432, 236], "900 K": [860, 662, 463, 265]}, "second": {"300 K": [776, 578, 380, 189], "600 K": [840, 641, 443, 245], "900 K": [864, 665, 467, 267]}, "third": {"300 K": [724, 526, 331, 155], "600 K": [852, 654, 456, 268], "900 K": [908, 710, 512, 317]}}, "conductivity_over_relaxation_time_1e18_per_ohm_m_s": {"300 K": [0.011, 0.11, 1.1, 10], "600 K": [0.0083, 0.083, 0.82, 7.9], "900 K": [0.0064, 0.064, 0.64, 6.2]}, "conductivity_over_relaxation_time_by_axis_1e18_per_ohm_m_s": {"best conducting": {"300 K": [0.019, 0.19, 1.9, 17], "600 K": [0.013, 0.13, 1.3, 13], "900 K": [0.01, 0.1, 1.0, 9.7]}, "second": {"300 K": [0.013, 0.13, 1.3, 13], "600 K": [0.011, 0.11, 1.1, 10], "900 K": [0.0084, 0.084, 0.83, 8.1]}, "third": {"300 K": [0.0012, 0.012, 0.12, 0.96], "600 K": [0.00083, 0.0083, 0.082, 0.78], "900 K": [0.00075, 0.0075, 0.075, 0.74]}}, "fermi_level_below_the_valence_band_top_eV": {"300 K": [-0.16, -0.1, -0.04, 0.03], "600 K": [-0.39, -0.27, -0.15, -0.02], "900 K": [-0.63, -0.46, -0.28, -0.09]}, "conductivity_mass_in_electron_masses": {"300 K": [2.5, 2.5, 2.5, 2.7], "600 K": [3.4, 3.4, 3.4, 3.6], "900 K": [4.4, 4.4, 4.4, 4.6]}, "seebeck_mass_in_electron_masses": {"300 K": [7.9, 7.9, 7.9, 7.8], "600 K": [7.0, 7.0, 7.0, 6.8], "900 K": [5.8, 5.8, 5.8, 5.6]}, "highest_power_factor_over_relaxation_time_1e10_W_per_m_K2_s": {"300 K": 32, "600 K": 46, "900 K": 44}, "doping_at_that_power_factor_per_cm3": {"300 K": 1e+21, "600 K": 1e+21, "900 K": 1e+21}, "seebeck_coefficient_at_that_power_factor_microvolt_per_K": {"300 K": 177, "600 K": 241, "900 K": 268}, "gap_of_these_bands_eV": 2.06}, "structure": {"cell": {"a": 6.751, "b": 3.692, "c": 7.683, "beta": 117.95}, "sites": [["Ag", "2e", 0.0843, 0.25, 0.1806], ["Mo", "2e", 0.4271, 0.25, 0.7841], ["O", "2e", 0.2874, 0.25, 0.5348], ["O", "2e", 0.5695, 0.25, 0.1394], ["O", "2e", 0.7096, 0.25, 0.8331], ["F", "2e", 0.1407, 0.25, 0.8147]], "relaxed_in": "r²SCAN", "starting_structure": "a guess, made by putting other elements into another crystal's structure, and relaxing or resizing it with learned potentials"}, "ground_state": {"method": "r²SCAN", "program": "dft", "energy_above_hull_meV_per_atom": 0, "magnetic_order": "none"}, "notes_on_the_results": {"notes": ["The bands have a gap of 2.06 eV, against a gap of 2.12 eV without spin–orbit coupling.", "Within 0.3 eV of their top, the valence bands have maxima at a point near k = (0.5, 0.08, −0.5) (2 valleys), at a point near k = (0, 0.29, 0.02) (2 valleys, 0.01 eV lower), at the zone-boundary point k = (0.5, 0, −0.5) (one valley, 0.05 eV lower), at a point near k = (0, 0.29, 0.5) (2 valleys, 0.10 eV lower) and further off at other points. Here k is in the reciprocal axes of the conventional cell. Valleys with a barrier of under 15 meV between them count as one.", "The highest power factor is sought among the dopings of 10¹⁷ to 10²¹ per cm³ that give the coefficient the carriers' own sign, and leave the Fermi level within 0.5 eV of the gap. At 300, 600 and 900 K it is still rising at one of those limits.", "The remaining notes are on the crystal's structure and ground state.", "The crystal's relaxation moved far from the starting structure."]}, "run_times": {"this_property": ["r²SCAN+SOC single point with band energies, 2 runs (12 atoms, 54 k-points): 20 s (bands at 72 k-points) and 38 s (bands at 274 k-points) on 16 vCPUs (AMD EPYC).", "BoltzTraP2, band interpolation and Boltzmann transport (12 atoms, 12 bands, 314 irreducible k-points): 6 s on 4 vCPUs (AMD EPYC).", "BoltzTraP2, band interpolation and search for valleys (12 atoms, 12 bands, 314 irreducible k-points): 2 s on 4 vCPUs (AMD EPYC).", "Together these used 16 vCPU-minutes."]}}